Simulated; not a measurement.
{"formula": "Ca3Rh2In3", "space_group": "P-62m", "property": "orbital make-up of the electronic states", "method": {"name": "r²SCAN, with Löwdin's projections of the states", "program": "our DFT code", "known_error": "In our tests on 61 crystals, our DFT code and VASP agreed within 0.05 eV on a centre and 1 point on a share nine times in ten, but another choice of orbitals often changes a share by 10 to 60% of itself, and typically moves a centre by 0.1 eV, or by 0.3 for an early metal's d and 0.7 for a metal's p."}, "notes": ["Our DFT code projects the states on free atoms' orbitals, made orthogonal by Löwdin's method, and our own script averages over energy, so counts and shares are approximate.", "A shell's centre is the mean energy of the middle 80% of its filled states, over all its element's atoms, and its marks are the means around their 10% and 90% points. Its count includes its share of the bonds, so a formally empty shell has one too.", "Energies are from the Fermi level, and states are counted down to −12 eV, or −17 for In 5s and In 5p. A shell may have gaps between its marks, so its centre is a mean and needn't be a level. Weight in a distant band can pull a mark far out, and the centre too.", "Densities of states are of both spins, and are converged to about 5%, except beside narrow peaks and in dips. Those at the Fermi level are averaged over about 0.1 eV, so beside a steep edge they take in its tail.", "The rest of the states lies in shells that aren't named, such as most elements' outer s, or in no orbital, as between the atoms. Most metals' empty p shells aren't projected on, so their neighbours' counts and shares take in part of that weight.", "The empty d shell of Ca is projected on for the shares, and not for the counts.", "The d shell of Ca is wide enough to take in part of the neighbours' states, so its weight at the Fermi level can be too high.", "These states are calculated without spin–orbit coupling, which would split In 5p."], "structure": {"cell": {"a": 7.18, "c": 4.362}, "sites": [["Ca", "3f", 0.4048, 0, 0], ["Rh", "2d", "1/3", "2/3", 0.5], ["In", "3g", 0.7451, 0, 0.5]], "relaxed_in": "r²SCAN", "starting_structure": "a calculated one from the Alexandria database"}, "values": {"filled_shells": {"Rh 4d": {"electrons_per_atom": 8.8, "centre_eV": -1.94, "lower_mark_eV": -2.8, "upper_mark_eV": -0.9}, "In 5s": {"electrons_per_atom": 1.4, "centre_eV": -5.65, "lower_mark_eV": -7.4, "upper_mark_eV": -1.9}, "In 5p": {"electrons_per_atom": 2.3, "centre_eV": -2.27, "lower_mark_eV": -5.0, "upper_mark_eV": -0.3}}, "states_at_the_fermi_level_per_eV_per_atom": 0.57, "mean_states_per_eV_per_atom_in_ranges_from_the_fermi_level": {"−1.5 to 0 eV": 0.6, "−0.3 to 0 eV": 0.6, "0 to 0.3 eV": 0.62, "0 to 1.5 eV": 0.63}, "shares_at_the_fermi_level_percent": {"In 5p": 41, "Rh 4d": 27, "Ca 3d": 18, "In 5s": 5, "the rest": 9}, "states_at_the_fermi_level_per_eV_per_atom_of_its_element": {"Ca 3d": 0.27, "Rh 4d": 0.62, "In 5s": 0.071, "In 5p": 0.63}}, "ground_state": {"method": "r²SCAN", "program": "our DFT code", "energy_above_hull_meV_per_atom": 108, "magnetic_order": "none"}, "notes_on_the_results": {"notes": ["Within 1.5 eV of the Fermi level the density of states, per eV and atom and averaged over about 0.1 eV, is highest (0.81) at +1.15 eV. Within 1.5 eV of the Fermi level it is lowest (0.41) at +0.70 eV."]}, "run_times": {"this_property": ["Our DFT code, r²SCAN single point with density of states, 2 runs (8 atoms, 288 k-points, 1,815-point k-mesh for the density of states): 86 s to 2.4 min each on 4 vCPUs (Intel Xeon).", "Of these, the runs added for the analysis of the shells (methods run: r²SCAN) used 9.5 vCPU-minutes.", "Of these, the runs added for the analysis of the Fermi level (methods run: r²SCAN) used 5.7 vCPU-minutes.", "A calculation may also rest on runs that weren't added for it."]}}